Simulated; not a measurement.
{"formula": "Mg2SiO4", "space_group": "Pnma", "property": "the gap in a hybrid made for molecules, with unscreened exchange at long range", "method": {"name": "a long-range corrected hybrid, starting from the crystal as relaxed in r²SCAN", "program": "dft", "settings": {"hybrid": "LC-wPBE"}, "run_in": "LC-ωPBE", "as_run": ["The DFT code calculated the crystal as relaxed in r²SCAN, with no atom moved, in LC-ωPBE, which has no exact exchange at short range and 100% at long range, on PBE."], "in_general": "CAM-B3LYP (Yanai et al., 2004) and LC-ωPBE (Vydrov and Scuseria, 2006) lack a crystal's screening. Spin–orbit coupling and zero-point motion are left out. Allowing for those, in our tests CAM-B3LYP's gaps were 1 to 3 eV too wide in semiconductors and main-group oxides, and LC-ωPBE's 4 to 5, reaching 5 and 7 with partly filled d shells. CAM-B3LYP was within about 1 eV in alkali halides and alkaline-earth fluorides. The DFT code gives the levels and the moments. Our own scripts find the band edges, taking levels between the k-mesh's points from a like hybrid of shorter range."}, "notes": ["The DFT code calculated the crystal as relaxed in r²SCAN, with no atom moved, in LC-ωPBE, which has no exact exchange at short range and 100% at long range, on PBE."], "structure": {"cell": {"a": 10.183, "b": 5.974, "c": 4.752}, "sites": [["Mg", "4a", 0, 0, 0], ["Mg", "4c", 0.2233, 0.25, 0.4911], ["Si", "4c", 0.4062, 0.25, 0.9259], ["O", "4c", 0.0535, 0.25, 0.722], ["O", "4c", 0.4084, 0.25, 0.266], ["O", "8d", 0.163, 0.5326, 0.2765]], "relaxed_in": "r²SCAN", "starting_structure": "a measured one from the Crystallography Open Database"}, "values": {"band_gap_by_LC-ωPBE_in_eV": 12.38}, "notes_on_the_results": {"notes": ["Band gap (LC-ωPBE): 12.38 eV, direct, at Γ. r²SCAN's own gap is 5.66 eV, and direct."]}, "run_times": {"this_calculation": ["LC-ωPBE single point (28 atoms, 16 k-points): 2.8 min on 16 vCPUs (Intel Xeon).", "The DFT code, double-range-separated hybrid single point with band energies (28 atoms, 16 k-points, bands at 4 k-points): 63 s on 16 vCPUs (Intel Xeon).", "Together these used 62 vCPU-minutes."]}}